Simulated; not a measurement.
{"formula": "Ag2Ir2O7", "space_group": "Fd-3m", "property": "a calculation that gave no result", "of": {"calculation": "the spins' linear response", "settings": {"transition": "Curie", "functional": "r2SCAN"}}, "method": {"name": "the spins' linear response, for the crystal as relaxed in r²SCAN", "program": "dft"}, "notes": ["The remaining notes are on the crystal's structure and ground state.", "Without a U, r²SCAN can turn an insulating oxide or halide with moments into a metal.", "r²SCAN can give a metal moments that are too large, or that the real one lacks, and can choose the wrong order."], "caution": "The crystal's structure or ground state is in some doubt; see the notes after the results.", "structure": {"origin_choice": 2, "cell": {"a": 10.075}, "sites": [["Ag", "16c", 0, 0, 0], ["Ir", "16d", 0.5, 0.5, 0.5], ["O", "8a", 0.125, 0.125, 0.125], ["O", "48f", 0.4271, 0.125, 0.125]], "relaxed_in": "r²SCAN", "starting_structure": "a calculated one from the Alexandria database"}, "ground_state": {"method": "r²SCAN", "program": "dft", "energy_above_hull_meV_per_atom": 0, "magnetic_order": "ferromagnetic", "kind_of_order_is_decided_in_this_method": false}, "notes_on_the_results": {"notes": ["The calculation in r²SCAN gave no ordering temperature. On the response's finer mesh some of its spins lose over half of their moment, which makes it another magnetic state, so there are no values.", "The remaining notes are on the crystal's structure and ground state.", "The magnetic order is undecided, since the lowest states are too close to rank with confidence.", "Spin–orbit coupling takes the ground state's largest spin moment from 0.37 to 0.07 μB."]}, "run_times": {"this_calculation": ["r²SCAN single point (22 atoms, 4×4×4 k-mesh, spin-polarised, light settings): 9 s on 4 vCPUs (AMD EPYC).", "r²SCAN single point with exchange couplings (22 atoms, 7×7×7 k-mesh, spin-polarised): 17 min on 16 vCPUs (AMD EPYC).", "Together these used 4.5 vCPU-hours."]}}